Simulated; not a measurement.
{"formula": "Rb2CuPu3O12", "space_group": "P-1", "property": "refractive index and optical absorption", "method": {"name": "r²SCAN by independent particles, moved to HSE06's gap, without excitons, local fields, phonons or spin–orbit coupling", "program": "dft", "known_error": "We have no test on magnets, and in our tests on 54 other crystals with direct gaps over 1.2 eV, it missed the refractive index measured below the gap by 3% on average."}, "notes": ["Spin–orbit coupling, which is left out, splits a partly filled f shell, and may change the gap and this spectrum markedly.", "HSE06 can hold up moments and open a false gap in a compound of more than divalent copper that is really a metal.", "The onsets share the error of HSE06's gap. We have no test on such magnets, and in our tests on four magnetic dioxides of actinides HSE06 missed the measured gap by 0.3 eV on average.", "Coordinates of k are in the reciprocal axes of the conventional cell.", "The remaining notes are on the crystal's structure and ground state.", "A partly filled 5f shell has several states in r²SCAN, and a calculation can end in one that is up to 0.1 eV per atom above the lowest, with another gap and another ranking of the magnetic orders. An order of the 5f electrons can distort a crystal far more here than it really does: in our tests it strained a cubic one by 3.5%.", "r²SCAN puts the filled 5f levels of plutonium too high and the empty ones too low, so the real gap may be much wider than r²SCAN's, as it was by 1.5 to 2 eV in our tests of three dioxides.", "r²SCAN can choose the wrong magnetic order, or give one to a crystal that really has none."], "caution": "Some of these results are doubtful; see the notes after them.", "structure": {"cell": {"a": 7.139, "b": 7.211, "c": 7.615, "alpha": 64.85, "beta": 64.57, "gamma": 65.44}, "sites": [["Rb", "2i", 0.399, 0.3758, 0.3302], ["Cu", "1a", 0, 0, 0], ["Pu", "1b", 0, 0, 0.5], ["Pu", "1c", 0, 0.5, 0], ["Pu", "1d", 0.5, 0, 0], ["O", "2i", 0.0577, 0.7001, 0.0559], ["O", "2i", 0.0737, 0.6567, 0.7138], ["O", "2i", 0.0787, 0.0912, 0.6388], ["O", "2i", 0.3025, 0.9204, 0.3353], ["O", "2i", 0.3086, 0.9469, 0.9299], ["O", "2i", 0.339, 0.317, 0.9576]], "relaxed_in": "r²SCAN", "starting_structure": "a calculated one from the Alexandria database"}, "values": {"refractive_index_at_long_wavelengths": 2.16, "electronic_permittivity": 4.65, "refractive_index_at_589_nm": 2.34, "refractive_index_at_589_nm_by_polarisation": {"at 43° from c": 2.16, "at 28° from b": 2.33, "at 3° from a": 2.51}, "birefringence_at_long_wavelengths": 0.206, "birefringence_at_589_nm": 0.345, "abbe_number": null, "onset_of_direct_absorption_at_1_per_μm_eV": 2.48, "onset_above_band_gap_eV": 0.12, "onset_of_direct_absorption_at_10_per_μm_eV": 2.52, "direct_absorption_at_589_nm_per_μm": 0, "efficiency_of_an_ideal_solar_cell_0.5_μm_thick_by_direct_absorption_percent": 12.2}, "ground_state": {"method": "r²SCAN", "program": "dft", "energy_above_hull_meV_per_atom": 71, "magnetic_order": "ferrimagnetic"}, "notes_on_the_results": {"notes": ["Every transition is moved up by 1.79 eV, which makes the least direct gap 2.48 eV, as in HSE06. The band gap in HSE06 is 2.36 eV, and without phonons nothing is absorbed between the two.", "The transition across r²SCAN's least direct gap, at a point near k = (0.25, 0.54, 0.62), is weak: its Kane energy 2|p|²/m is 0.03 eV, as a mean over polarisations. No transition at that point up to 3.0 eV higher has a mean Kane energy of 1 eV. But absorption is strong just above that gap, so the transition across the least direct gap doesn't describe the edge.", "Some polarisation reaches 1 per μm at 2.48 eV, and at 2.78 eV all of them do, a spread of 0.31 eV. The first polarisation lies at 12° from a and the last at 49° from b, 85° apart.", "Up to 9 eV, the mean ε₂, smoothed by 0.1 eV, has peaks of 1.6 at 2.7 eV, 4.5 at 4.5 eV and 3.9 at 6.7 eV.", "The mean index rises by 0.2476 from 656 to 486 nm, for an Abbe number of 5.4, which doesn't count, since the crystal absorbs at or near those wavelengths.", "Sunlight (AM1.5G) offers 8.1 mA/cm² above the band gap of 2.36 eV, of which a film 500 nm thick on a mirror, with no reflection at its front, absorbs 6.5 by direct transitions. With only the radiative loss of a perfect absorber with that gap, a film's efficiency would be 12.2%. That is as uncertain as the absorption near the edge.", "The shift exceeds the gap that it corrects, so the strength of the absorption near the edge is uncertain. Where that absorption is strong, the index is uncertain too, even at long wavelengths. In a magnet one shift for all transitions is crude, and those within an ion's own shell, which colour many such crystals, are missing. With Pu, spin–orbit coupling could lower the edge by anything from almost nothing to about 1.2 eV, and no value from this spectrum is corrected for that. If p, d or f levels of Pu form a band edge, spin–orbit coupling mixes them, which can brighten a weak or forbidden transition, though not one that parity forbids, and can shrink the spread between polarisations. r²SCAN misplaces the f levels of Pu, so the transitions from or to them are unreliable.", "The remaining notes are on the crystal's structure and ground state.", "The crystal's relaxation began in space group R-3m with 18 atoms in the primitive cell, and didn't keep that symmetry.", "The ground state's moments on plutonium are the spins alone, without the orbital moments that spin–orbit coupling brings. The real moments on plutonium, and their order, may be quite different, or they may vanish.", "Against the structure on which the magnetic orders were first compared, the lowest one's relaxation strains the crystal by up to 4.9% and shifts atoms by up to 0.29 Å."]}, "run_times": {"this_property": ["HSE06 single point with band energies, 2 runs (18 atoms, 3×3×3 k-mesh, bands at 9 k-points, spin-polarised): 15 to 16 min each on 16 vCPUs (Intel Xeon).", "PBEsol+U single point, 2 runs (18 atoms, 12 k-points, spin-polarised): 31 to 47 s each on 4 vCPUs (Intel Xeon).", "PBEsol+U search for the lowest filling of the orbitals (18 atoms, 12 k-points, spin-polarised, light settings): 1.9 min on 4 vCPUs (Intel Xeon).", "r²SCAN single point with independent-particle optics, 2 runs (18 atoms, 150 k-points, spin-polarised): 4.9 min (1 k-point for the optics, 61 empty bands) and 48 min (98 empty bands, k·p interpolation between the k-points) on 16 vCPUs (Intel Xeon).", "Together these used 23 vCPU-hours."]}}